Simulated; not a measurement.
{"formula": "Mg2MnWO6", "space_group": "P2_1/c", "property": "band gap", "method": {"name": "HSE06, without phonons or spin–orbit coupling, but for the values that name the coupling", "program": "dft", "known_error": "In our tests on 44 magnetic insulators of 3d metals, HSE06 missed the measured gap, mostly an edge of absorption, by 0.7 eV on average, and was usually too wide."}, "notes": ["Whether the gap is direct is judged in the zone of the magnetic cell, which is twice as large as the crystal's primitive cell and folds its bands.", "Excitations within a partly filled d shell can absorb light far below this gap.", "That is with the moments along c, and is only an estimate, since a magnet's band edges may be other states in the two methods.", "The remaining notes are on the crystal's structure and ground state.", "r²SCAN+U can choose the wrong magnetic order, or give one to a crystal that really has none."], "values": {"band_gap_eV": 2.76, "gap_type": "indirect", "least_direct_gap_eV": 2.93, "band_gap_with_spin_orbit_eV": 2.68, "sizes_of_the_largest_moments_within_atomic_spheres_μB": {"Mn": 4.08}}, "structure": {"cell": {"a": 5.166, "b": 5.327, "c": 9.33, "beta": 123.5}, "sites": [["Mg", "4e", 0.2251, 0.0409, 0.7254], ["Mn", "2a", 0, 0, 0], ["W", "2d", 0.5, 0, 0.5], ["O", "4e", 0.139, 0.1691, 0.4562], ["O", "4e", 0.2449, 0.7049, 0.4011], ["O", "4e", 0.4073, 0.1011, 0.2762]], "relaxed_in": "r²SCAN+U (U = 1.7 eV on Mn and 3 eV on W)", "starting_structure": "a calculated one from the Materials Project"}, "ground_state": {"method": "r²SCAN+U", "program": "dft", "energy_above_hull_meV_per_atom": 70, "band_gap_eV": 1.99, "band_gap_with_spin_orbit_eV": 1.9, "magnetic_order": "antiferromagnetic"}, "notes_on_the_results": {"notes": ["The gap with spin–orbit coupling is HSE06's, less the 0.08 eV that the coupling takes from the gap in r²SCAN+U on this structure.", "The remaining notes are on the crystal's structure and ground state.", "Another structure of this formula, one from the Materials Project in space group R3, lies 53 meV per atom below the crystal."]}, "run_times": {"this_property": ["HSE06 single point with band energies (40 atoms, 16 k-points, bands at 1 k-point, spin-polarised): 2.1 min on 16 vCPUs (Intel Xeon)."]}}